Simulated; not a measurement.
{"formula": "Ag3PdF6", "space_group": "P2_1/c", "property": "band gap", "method": {"name": "HSE06, without phonons or spin–orbit coupling", "program": "dft", "known_error": "In our one test on a magnet of a 4d or 5d metal HSE06's gap was about 2 eV wider than the measured one, and in 44 magnetic insulators of 3d metals it missed by 0.7 eV on average."}, "notes": ["The least direct gap is taken within one spin.", "Coordinates of k are in the reciprocal axes of the conventional cell.", "The remaining notes are on the crystal's structure and ground state.", "r²SCAN can choose the wrong magnetic order, or give one to a crystal that really has none."], "values": {"band_gap_eV": 1.76, "gap_type": "indirect", "valence_top_at": "Γ", "conduction_bottom_at": "zone-boundary point k = (0.5, 0, 0)", "least_direct_gap_eV": 1.83, "least_direct_gap_at": "Γ", "sizes_of_the_largest_moments_within_atomic_spheres_μB": {"Pd": 0.63, "F": 0.1}}, "structure": {"cell": {"a": 5.717, "b": 6.164, "c": 9.746, "beta": 122.86}, "sites": [["Ag", "2a", 0, 0, 0], ["Ag", "4e", 0.214, 0.0645, 0.7463], ["Pd", "2d", 0.5, 0, 0.5], ["F", "4e", 0.1779, 0.1734, 0.4615], ["F", "4e", 0.227, 0.7155, 0.412], ["F", "4e", 0.4027, 0.0669, 0.275]], "relaxed_in": "r²SCAN", "starting_structure": "a calculated one from the Alexandria database"}, "ground_state": {"method": "r²SCAN", "program": "dft", "energy_above_hull_meV_per_atom": 7, "band_gap_eV": 0.4, "magnetic_order": "ferromagnetic"}, "notes_on_the_results": {"notes": ["Both edges belong to the majority spin."]}, "run_times": {"this_property": ["HSE06 single point with band energies (20 atoms, 30 k-points, bands at 7 k-points, spin-polarised): 90 s on 16 vCPUs (AMD EPYC)."]}}